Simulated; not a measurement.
{"formula": "Ca4Nb2O9", "space_group": "P2_1/c", "property": "point defect", "of": {"defect": "F on O's site", "site": ["O", "4e", 0.1714, 0.1699, 0.5515]}, "method": {"name": "r²SCAN supercell at one k-point, searched from several starting structures in PBEsol, relaxed in VASP, given its energies by single points in our DFT code, corrected for its size, and set against HSE06's band edges", "program": "VASP 6.6.1 for the supercells' structures, with our DFT code for their energies, our DFT code for the band edges and the permittivity, and pydefect 0.10.1 for the correction", "known_error": "Twenty donors' levels were 0.15 eV from measured ones on average, but the seven deeper than 0.1 eV were 0.4 off and the worst 1.4; formation energies were 0.5 eV off for Schottky and Frenkel pairs, nearly all in halides, and a like calculation of neutral oxygen vacancies was 0.8 eV off. All those tests but the oxygen vacancies' had VASP's energies for the supercells, and not our DFT code's. The cells weren't relaxed again in our DFT code, which would usually change the energies only slightly. A capture's relaxation and emission peak are more sensitive to that."}, "notes": ["Charges from +1 to −1 were calculated, in a supercell of 120 atoms whose images lie 11.0 Å apart. There, at one mean-value k-point, away from Γ, VASP relaxed ten defect structures with PBEsol, and then, with r²SCAN, the best at each charge that the defect held. A relaxation stops, often at its first step in the second functional, once it is predicted to gain under 4 meV more in the first or 8 meV in the second, and that gain is counted. One that runs out of steps may have up to 50 meV left. The size correction (after Kumagai and Oba) uses a static permittivity of 21 to 51 by axis. Of three sites it is on the one that is lowest at a charge of +1, by 0.01 and 0.12 eV in PBEsol. Its other charges were started only there, and on another site its levels may differ. Of the nine sites that O has, only three were calculated.", "Only the nearest neighbours are listed, so longer bonds may be left out. In such a compound of Nb, HSE06's gap may be too wide as well as too narrow, and the levels' depths err with it. The edges' error also passes into the formation energies of charged states, and of those with a shallow or localised carrier.", "The remaining notes are on the crystal's structure and ground state.", "In a wide-gap oxide of Ti, V, Nb, Ta, Mo or W, the gap in r²SCAN is typically 0 to 15% below the measured edge of absorption, by our tests."], "caution": "Some of these results are doubtful; see the notes after them.", "structure": {"cell": {"a": 9.82, "b": 5.522, "c": 17.049, "beta": 123.98}, "sites": [["Ca", "2a", 0, 0, 0], ["Ca", "2d", 0.5, 0, 0.5], ["Ca", "4e", 0.0449, 0.0204, 0.3917], ["Ca", "4e", 0.2865, 0.5022, 0.7705], ["Ca", "4e", 0.3776, 0.0165, 0.0738], ["Nb", "4e", 0.1768, 0.5103, 0.3371], ["Nb", "4e", 0.3301, 0.5082, 0.1621], ["O", "4e", 0.0474, 0.7005, 0.7502], ["O", "4e", 0.1244, 0.616, 0.4246], ["O", "4e", 0.1714, 0.1699, 0.5515], ["O", "4e", 0.1995, 0.7019, 0.6291], ["O", "4e", 0.2232, 0.0926, 0.7342], ["O", "4e", 0.2636, 0.2096, 0.4026], ["O", "4e", 0.3798, 0.6778, 0.3989], ["O", "4e", 0.4435, 0.6183, 0.1066], ["O", "4e", 0.479, 0.2133, 0.2175]], "relaxed_in": "r²SCAN", "starting_structure": "a calculated one from the Materials Project"}, "values": {"host_band_gap_eV": 4.95, "stable_charges": [1, 0], "further_charges_may_be_stable": true, "transition_levels": [{"charges": "+1/0", "above_valence_band_eV": 4.38, "below_conduction_band_eV": 0.56, "kind": "electron localised at the defect"}], "formation_energy_with_fermi_level_at_valence_band_top_eV": {"+1": -3.44, "0": 0.94}, "formation_energy_with_fermi_level_in_mid_gap_eV": -0.97, "growth_for_these_energies": {"favours_the_defect": "most", "chemical_potentials_from_elements_at_0_K_eV": {"F": -5.36, "O": -4.42}, "in_equilibrium_with": ["solid CaO from the Materials Project", "solid CaF₂ from the Materials Project", "solid CaNb₂O₄ from the Materials Project"]}, "unpaired_electrons": {"+1": 0, "0": 1}, "capture_of_a_carrier": {"charge_before": 0, "captures": "hole", "zero_phonon_line_eV": 4.38, "relaxation_energy_eV": 1.05, "mean_phonon_energy_meV": 77, "huang_rhys_factor": 13.7, "classical_barrier_to_nonradiative_capture_eV": 2.66, "emission_peak_if_radiative_eV": 3.34, "emission_width_at_300_K_eV": 0.7}}, "ground_state": {"method": "r²SCAN", "program": "our DFT code", "energy_above_hull_meV_per_atom": 0, "magnetic_order": "none"}, "notes_on_the_results": {"notes": ["Aligned by the mean electrostatic potential, HSE06's valence-band top lies 0.73 eV below r²SCAN's, and its conduction-band bottom 0.36 eV above r²SCAN's, whose gap is 3.86 eV with the supercell's settings. Unless it is said below, a deep level stays put while those edges move, so its depth changes by that edge's shift.", "The formation energies and levels are from single points in our DFT code with r²SCAN, at the same k-point, on the structures that VASP relaxed: the perfect cell's and the defect's at a charge of +1, and also as the trapped electron distorts it. The elements' energies are our DFT code's too, as the chemical potentials are. The structures, the spins, the orbitals that decide which states count and the relaxation that follows a capture are VASP's. So are r²SCAN's own gap and band edges above, and the energy by which the perfect crystal traps a carrier, which therefore compares only roughly with the energies here.", "At the level (+1/0) the electron is localised on a single Nb (one with 1 F and 5 O neighbours). Its energy is taken from the orbital that it fills, in the distorted cell with that orbital empty, since r²SCAN would spread it out, and moves with the conduction-band bottom from r²SCAN to HSE06. It isn't known whether the defect can turn negative, since no starting structure put a second electron into the first one's distortion.", "At a charge of +1, it has 3 Ca at 2.28 to 2.55 Å and 1 Nb at 2.29 Å, where O had 1 Nb at 1.92 Å and 3 Ca at 2.30 to 2.53 Å. At a charge of 0 the defect has the localised electron. 74% of its orbital is on one Nb, with 7% on one O nearby. The Nb's 5 bonds to O, of 1.90 to 2.06 Å, lengthen by between 0.00 and 0.13 Å, and its bond to F, of 2.29 Å, shortens by 0.03 Å.", "At a charge of 0 the defect can capture a hole from the valence-band top, which frees 4.38 eV. The atoms then move, by 1.9 amu^½ Å in mass-weighted distance, and give 1.05 eV to phonons, so the emission peaks at 3.34 eV. Of that relaxation, 0.32 eV is the correction for the cell's size, mostly for the ions' polarisation beyond it. The motion and its forces are only those within the cell. By the forces that set off that motion, the phonons' mean energy is 77 meV, and so the Huang–Rhys factor is 14. That makes the band 0.67 eV wide at half its height in the cold, and 0.70 eV at 300 K. The two states' parabolas cross 2.7 eV up, which is the classical barrier to capture without light. Any error in HSE06's gap passes into these energies. Stiff modes rule the phonons' mean energy, so the Huang–Rhys factor is a lower bound. The hole is taken from its band's edge, though by this method it first traps itself in this crystal, by 1.05 eV, which would lower the zero-phonon line by as much. In our tests in GaN, this method's emission peaks were 0.15 to 0.9 eV too low.", "At a charge of −1 the extra electrons spread widely from each of the search's usual starting structures that settled in PBEsol, whose conduction band lies too low. So four distorted starting structures were relaxed again at a k-point where that band lies 0.11 eV higher. None gave a settled structure with those electrons localised in the gap. A DX centre isn't ruled out.", "By this method an electron also traps itself in the perfect crystal, by 0.40 eV, so no more than the rest of its depth binds it to the defect.", "F₂ and O₂ are taken as no richer than at 1000 K and 1 bar, and all else is at 0 K. With the Fermi level less than 3.44 eV above the valence-band top its energy is below zero, so it would form until it had pushed the Fermi level back."]}, "run_times": {"this_property": ["Our DFT code, r²SCAN single point (60 atoms, 16 k-points): 16 s on 16 vCPUs (AMD EPYC).", "Our DFT code, r²SCAN single point, 3 runs (120 atoms, 1 k-point): from 61 s (charged cell) to 76 s on 4 vCPUs (Intel Xeon), summing to 3.4 min.", "Our DFT code, HSE06 single point with band energies (60 atoms, 8 k-points, bands at 4 k-points): 5.8 min on 32 vCPUs (AMD EPYC).", "Our DFT code, r²SCAN single point with band energies (60 atoms, 30 k-points, bands at 4 k-points): 19 s on 16 vCPUs (AMD EPYC).", "Our DFT code, r²SCAN single point with band energies (60 atoms, 30 k-points, bands at 12 k-points): 1.7 min on 4 vCPUs (Intel Xeon).", "Our DFT code, r²SCAN DFPT Γ-point phonons, permittivity and Born charges with their ground state (60 atoms, 16 k-points, further k-points of its own for the field's response): 6.7 min on 16 vCPUs (AMD EPYC).", "pydefect, finite-size charge corrections, 13 runs: 2 to 5 s each on 4 vCPUs (AMD EPYC), summing to 43 s.", "Its runs, timed or not, include those on the perfect crystal, and any on an element, but not those behind its hull of competing phases."]}}